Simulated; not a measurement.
{"conductor": "RuAl (CsCl type)", "grain_boundary": "asymmetric 52.2° boundary (3 -4 0)/(2 -11 10) (Σ75)", "guest": "O", "series": ["One O atom in each repeat of the asymmetric 52.2° boundary (3 -4 0)/(2 -11 10) (Σ75) of RuAl (CsCl type)"], "method_of_the_energies": "Plane-wave PAW DFT in our DFT code, at 0 K, without vibrations or spin–orbit coupling. The periodic cell has 312 atoms, and two boundaries about 16 Å apart, which an inversion makes alike. r²SCAN relaxed its atoms (to 0.015 eV/Å, on a coarser mesh, and without the program's test for saddles) and its third vector. The energies are single points on a mesh of 16 k-points in the whole zone, in a single layer along the normal, with a Gaussian smearing of 0.15 eV extrapolated to none, and with the search for lower electronic states on. Those in PBEsol and RPBE are on r²SCAN's structures, scaled evenly to each method's own bulk volume. The plane waves fade out smoothly around 540 eV in r²SCAN, 510 eV in PBEsol and 510 eV in RPBE. The segregation energy is the cost of moving the guest to the boundary from the perfect crystal, so a negative one favours the boundary. In the perfect crystal the guest is taken as an added atom, and has the lowest of 1 form that r²SCAN relaxed, in holes that a learned potential proposed. That cell is fixed, and has 144 sites and 70 k-points. Any of the host's formula units that are gained or lost count at the bulk's energy. The clean boundary has the same cutoffs and k-points.", "method_of_the_resistance": "Landauer transmission at zero bias between two semi-infinite perfect crystals, from plane-wave PAW DFT in our DFT code, in r²SCAN, PBEsol and LAK (the meta-GGA of Lebeda, Aschebrock and Kümmel), all on one structure. The junction's potential comes from a slab of 459 atoms, with about 15 Å or more of each crystal, k-points that span 38 Å or more, a Gaussian smearing of 0.1 eV and no search for lower electronic states. Each crystal's potential comes from a bulk run of its own. The plane waves fade out smoothly around 540 eV in r²SCAN, 510 eV in PBEsol and 570 eV in LAK. The conductance per area, G, is averaged over the electrons' energies at 300 K, with the atoms at rest, and is summed over 50 inequivalent k-points in r²SCAN, on a fixed mesh of 12×8. With G₁ and G₂ the perfect crystals' ballistic conductances, the specific resistance is 1/G − (1/G₁ + 1/G₂)/2, a formula that takes the arriving electrons' directions to be randomised. 1 fΩ m² is 10⁻¹⁵ Ω m². The junction is one boundary of the periodic cell, cut midway to the next on each side, and not relaxed again. The program's second, refined self-consistent run was left out.", "structure_found_by": "The clean boundary is the lowest that r²SCAN relaxed after a search on learned potentials. The learned potential PET-MAD relaxed one O atom in each of 222 of the boundary's holes, which gave 127 unlike sites that lie within 4 Å of its plane and beside a disturbed atom. This series takes that potential's three lowest, and others spread evenly over its ranks. This one was number 1 from the lowest, and r²SCAN relaxed it, with no annealing. The guests repeat with the cell.", "tests": "For three lone O and C atoms at such boundaries in Ru and Cu, finer meshes at the boundary changed the segregation energy by at most 0.025 eV (2.5%). A finer sum over k-points, with 15 Å of each crystal in place of 11, changed the added resistance by at most 3% of itself. Thicker grains weren't tested with a guest. Without one, grains about 1.7 times as thick changed the resistance by 7% in MoSi2, by 4% in Cu and by under 2% in seven other conductors. On 15 ordered grain boundaries in 11 conductors, 25 Å of each crystal in the slab changed the resistance by at most 0.5%. As a second code, SIESTA with TBtrans repeated 21 of our smaller general boundaries and faults in PBEsol, on the same structures and by the same formula. Of those, 9 had guests, and all were drawn at random. Our DFT code's whole resistance differed from SIESTA's by a median 0.9%, and by at most 19%.", "lab_check": "We found no usable measurement of what a known amount of an impurity adds to a boundary's resistance. On elemental metals' clean boundaries this method missed its lab check, as in earlier studies, since real polycrystals resisted up to several times as much. These energies haven't been compared with measurements.", "geometry": {"chosen": "At random, from the boundaries with unlike planes on the two sides that fit a small periodic cell, are turned by over 15° and lie over 10° from a symmetric one, leaving out those near Σ3 to Σ11. It stands for a general boundary, but isn't a draw from a real film's.", "lower grain": {"plane": "(3 -4 0)", "along_x": "[0 0 -1]"}, "upper grain": {"plane": "(2 -11 10)", "along_x": "[-1 -2 -2]"}, "disorientation_deg": 52.2, "that_smallest_equivalent_rotation's_axis_from_the_boundary's_normal_deg": 90, "sigma": 75, "largest_strain_of_either_grain_in_the_plane_percent": 0.0, "r²SCAN_lattice_constants_A": [2.983, 2.983, 2.983]}, "guests_per_nm2": 0.75, "segregation_energy_eV": {"r²SCAN": -1.89, "PBEsol": -1.89, "RPBE": -1.89}, "resistance": {"r²SCAN": {"specific_resistance_fOhm_m2": 1.42, "conductance_per_fOhm_m2": 0.4634, "perfect_crystal's_ballistic_conductance_per_fOhm_m2": {"lower grain": 1.36, "upper grain": 1.36}, "percent_of_channels_reflected": {"lower grain": 65.9, "upper grain": 66.0}, "percent_that_must_reflect_for_want_of_a_channel_at_the_same_wavevector_of_this_cell": {"lower grain": 4.0, "upper grain": 4.0}, "change_in_the_resistance_on_every_other_k_point_percent": -0.4}, "PBEsol": {"specific_resistance_fOhm_m2": 1.36, "conductance_per_fOhm_m2": 0.4779, "perfect_crystal's_ballistic_conductance_per_fOhm_m2": {"lower grain": 1.36, "upper grain": 1.37}, "percent_of_channels_reflected": {"lower grain": 64.9, "upper grain": 65.0}, "percent_that_must_reflect_for_want_of_a_channel_at_the_same_wavevector_of_this_cell": {"lower grain": 4.0, "upper grain": 4.0}, "change_in_the_resistance_on_every_other_k_point_percent": -0.3}, "LAK": {"specific_resistance_fOhm_m2": 1.5, "conductance_per_fOhm_m2": 0.446, "perfect_crystal's_ballistic_conductance_per_fOhm_m2": {"lower grain": 1.35, "upper grain": 1.36}, "percent_of_channels_reflected": {"lower grain": 67.0, "upper grain": 67.2}, "percent_that_must_reflect_for_want_of_a_channel_at_the_same_wavevector_of_this_cell": {"lower grain": 4.0, "upper grain": 4.0}, "change_in_the_resistance_on_every_other_k_point_percent": 0.7}}, "its_range_across_methods_as_percent_of_their_mean": 10.2, "resistivity_that_one_such_boundary_across_a_line_every_10_nm_would_add_uOhm_cm": {"r²SCAN": 14.2, "PBEsol": 13.6, "LAK": 15.0}, "the_clean_boundary": {"r²SCAN_energy_J_m2": 1.7, "specific_resistance_fOhm_m2": {"r²SCAN": 1.34, "PBEsol": 1.28, "LAK": 1.41}}, "added_resistance": {"fOhm_m2": {"r²SCAN": 0.083, "PBEsol": 0.08, "LAK": 0.091}, "as_percent_of_the_clean": {"r²SCAN": 6.2, "PBEsol": 6.3, "LAK": 6.5}, "agreement": "Every method has the resistance rise.", "fOhm_m2_on_every_other_k_point": {"r²SCAN": 0.087, "PBEsol": 0.083, "LAK": 0.101}}, "the_boundary": {"about": "In r²SCAN, against the perfect crystal with as many atoms. An atom is disturbed if its dozen or so nearest neighbours lie, as a root mean square, over 0.26 Å from their places on either side, where one of the wrong element counts as missing. Those counts, the distances and the holes are of the host's atoms alone. A guest's neighbours reach to 1.25 times its shortest bond to another element, allowing for the atoms' sizes.", "guests": [{"height_over_the_boundary's_plane_A": 0.9, "neighbours_A": [["Al", 1.78], ["Al", 1.84], ["Ru", 2.13], ["Ru", 2.15]], "Voronoi_volume_A3": 11.8, "Bader_charge_e": -1.5}], "the_guest_in_the_bulk": {"sort": "an added atom", "neighbours_A": [["Al", 1.81], ["Al", 1.81], ["Ru", 2.16], ["Ru", 2.16], ["Ru", 2.16], ["Ru", 2.16]], "Voronoi_volume_A3": 8.4, "Bader_charge_e": -1.46}, "farthest_that_a_host_atom_moved_A": 0.31, "with_the_guests": {"repeat's_area_A2": 133.5, "excess_volume_A3_per_A2": 0.38, "disturbed_atoms_per_nm2": 36.7, "thickness_of_their_layer_A": 6.2, "change_in_pairs_within_2.78_A_per_nm2": {"Al–Al": 6.0, "Al–Ru": -30.7, "Ru–Ru": 9.7}, "shortest_distances_A": {"Al–Al": {"here": 2.47, "in_the_bulk": 2.98}, "Al–Ru": {"here": 2.35, "in_the_bulk": 2.58}, "Ru–Ru": {"here": 2.39, "in_the_bulk": 2.98}}, "roomiest_hole's_distance_to_its_atoms_A": {"here": 2.24, "in_the_bulk": 1.67}}, "clean": {"repeat's_area_A2": 133.5, "excess_volume_A3_per_A2": 0.36, "disturbed_atoms_per_nm2": 35.2, "thickness_of_their_layer_A": 5.2, "change_in_pairs_within_2.78_A_per_nm2": {"Al–Al": 6.7, "Al–Ru": -33.0, "Ru–Ru": 10.5}, "shortest_distances_A": {"Al–Al": {"here": 2.46, "in_the_bulk": 2.98}, "Al–Ru": {"here": 2.38, "in_the_bulk": 2.58}, "Ru–Ru": {"here": 2.37, "in_the_bulk": 2.98}}, "roomiest_hole's_distance_to_its_atoms_A": {"here": 2.21, "in_the_bulk": 1.67}}}, "structure": {"repeat_in_the_plane_A": [[8.9491, 0.0, 0.0], [-2.983, 14.9152, 0.0]], "lower_crystal": {"fills_the_heights_below_A": -0.149, "vectors_A": [[-2.983, 0.0, 0.0], [0.0, -14.9152, 0.0], [0.0, -4.1763, 0.5966]], "atoms_A": [["Ru", 4.475, 7.458, 0.0], ["Al", 2.983, 9.546, -0.298]]}, "atoms_between_A": [["Ru", 4.478, 7.454, -0.008], ["Ru", -1.492, 7.458, 0.0], ["Ru", 1.488, 7.461, 0.008], ["Al", 5.971, 5.365, 0.26], ["Al", 2.975, 5.37, 0.269], ["Al", 0.001, 5.371, 0.274], ["Ru", 1.488, 3.287, 0.625], ["Ru", 7.464, 3.288, 0.625], ["Ru", 4.464, 3.291, 0.628], ["Al", -0.008, 1.196, 0.916], ["Al", 2.972, 1.2, 0.922], ["Al", 5.971, 1.205, 0.924], ["Ru", 1.49, 14.02, 1.162], ["Ru", -1.496, 14.018, 1.174], ["Ru", 4.469, 14.02, 1.177], ["Al", -0.003, 11.921, 1.421], ["Al", 5.953, 11.928, 1.458], ["Al", 2.997, 11.927, 1.461], ["Ru", 1.501, 9.844, 1.821], ["Ru", -1.495, 9.842, 1.823], ["Ru", 4.484, 9.843, 1.824], ["Al", 3.012, 7.753, 2.091], ["Al", 5.968, 7.754, 2.099], ["Al", -0.001, 7.757, 2.1], ["Ru", 4.492, 5.65, 2.349], ["Ru", 7.453, 5.656, 2.359], ["Ru", 1.496, 5.667, 2.361], ["Al", 5.976, 3.573, 2.727], ["Al", 2.958, 3.582, 2.732], ["Al", -0.004, 3.584, 2.734], ["Ru", 4.462, 1.506, 3.01], ["Ru", 1.465, 1.496, 3.01], ["Ru", 7.447, 1.489, 3.031], ["Al", -0.005, 14.329, 3.243], ["Al", 2.959, 14.321, 3.252], ["Al", 5.946, 14.311, 3.253], ["Ru", 1.46, 12.211, 3.497], ["Ru", -1.478, 12.209, 3.508], ["Ru", 4.477, 12.219, 3.561], ["Al", 0.008, 10.135, 3.941], ["Al", 3.013, 10.151, 3.949], ["Al", 5.973, 10.146, 3.958], ["Ru", 1.535, 8.076, 4.165], ["Ru", -1.484, 8.06, 4.191], ["Ru", 4.504, 8.064, 4.214], ["Al", 3.035, 5.957, 4.379], ["Al", -0.018, 5.964, 4.394], ["Al", 5.995, 5.952, 4.436], ["Ru", 4.459, 3.881, 4.804], ["Ru", 7.456, 3.866, 4.848], ["Ru", 1.463, 3.896, 4.862], ["Al", 2.948, 1.842, 5.099], ["Al", 5.934, 1.825, 5.138], ["Al", -0.043, 1.821, 5.156], ["Ru", -1.518, 14.656, 5.31], ["Ru", 1.444, 14.669, 5.344], ["Ru", 4.434, 14.612, 5.369], ["Al", 2.859, 12.555, 5.459], ["Al", 6.091, 12.531, 5.526], ["Al", -0.04, 12.524, 5.548], ["Ru", 1.527, 10.482, 6.075], ["Ru", -1.457, 10.44, 6.079], ["Ru", 4.506, 10.509, 6.159], ["Al", 0.087, 8.375, 6.203], ["Al", 3.035, 8.39, 6.301], ["Al", 6.01, 8.381, 6.314], ["Ru", 1.551, 6.227, 6.4], ["Ru", 4.521, 6.235, 6.51], ["Ru", 7.53, 6.233, 6.539], ["Al", 5.922, 4.167, 6.875], ["Al", 2.965, 4.171, 6.939], ["Al", -0.031, 4.146, 7.03], ["Al", 8.887, 0.032, 7.299], ["Al", 2.887, 0.107, 7.313], ["Ru", 1.401, 2.116, 7.317], ["Ru", 4.368, 2.18, 7.317], ["Al", 5.904, 0.1, 7.364], ["Ru", 4.419, 12.708, 7.429], ["Ru", 7.366, 2.151, 7.46], ["Ru", 1.467, 12.912, 7.594], ["Ru", -1.497, 12.908, 7.734], ["Al", 0.062, 10.794, 8.149], ["Al", 6.115, 10.629, 8.298], ["Al", 2.982, 10.705, 8.299], ["Al", 0.225, 6.557, 8.353], ["Al", 3.042, 6.505, 8.372], ["Al", 6.058, 6.589, 8.392], ["Ru", -1.27, 8.567, 8.4], ["Ru", 1.567, 8.617, 8.446], ["Ru", 4.556, 8.604, 8.533], ["Ru", 3.084, 13.501, 9.459], ["Ru", 5.602, 12.969, 9.485], ["Ru", 1.056, 0.133, 9.525], ["Ru", 5.02, 1.287, 9.581], ["Al", 2.584, 2.3, 9.604], ["Ru", 4.048, 4.415, 9.612], ["Ru", 0.011, 2.863, 9.613], ["Al", 0.465, 14.096, 9.627], ["Al", 7.494, 0.762, 9.698], ["Al", 6.459, 3.434, 9.823], ["O", 0.341, 11.138, 9.937], ["Ru", 7.722, 5.684, 10.099], ["Al", 1.43, 4.962, 10.232], ["Ru", 2.766, 7.204, 10.597], ["Ru", 6.668, 8.546, 10.64], ["Al", 0.253, 7.832, 10.662], ["Al", 5.174, 6.471, 10.697], ["Ru", 1.868, 9.907, 10.807], ["Al", 4.277, 9.189, 10.975], ["Ru", 5.834, 11.228, 11.099], ["Al", -0.765, 10.478, 11.159], ["Al", 3.434, 11.931, 11.357], ["Ru", 1.011, 12.545, 11.383], ["Al", -1.485, 13.341, 11.498], ["Ru", 4.962, 14.072, 11.627], ["Ru", 2.963, 0.548, 11.64], ["Al", 2.442, 14.702, 11.696], ["Al", 0.457, 1.301, 11.773], ["Al", 4.438, 2.619, 11.822], ["Ru", 6.905, 1.914, 11.864], ["Ru", 1.968, 3.307, 11.969], ["Al", -0.555, 3.996, 12.062], ["Ru", 5.887, 4.66, 12.222], ["Al", 3.373, 5.374, 12.358], ["Ru", 0.86, 6.1, 12.456], ["Al", 7.305, 6.797, 12.536], ["Ru", 4.807, 7.503, 12.839], ["Al", 2.306, 8.236, 12.855], ["Ru", -0.165, 8.868, 12.923], ["Al", 6.326, 9.555, 13.112], ["Ru", 3.86, 10.269, 13.17], ["Al", 1.375, 10.928, 13.283], ["Ru", -1.109, 11.658, 13.333], ["Al", 5.38, 12.334, 13.488], ["Ru", 2.913, 13.06, 13.561], ["Al", 0.428, 13.754, 13.586], ["Ru", -2.077, 14.461, 13.696], ["Al", 7.359, 0.273, 13.861], ["Ru", 4.881, 0.957, 13.873], ["Al", 2.402, 1.631, 13.934], ["Ru", -0.069, 2.349, 14.03], ["Al", 6.392, 3.014, 14.161], ["Ru", 3.902, 3.696, 14.201], ["Al", 1.412, 4.411, 14.322], ["Ru", 7.861, 5.106, 14.429], ["Al", 5.378, 5.759, 14.577], ["Ru", 2.868, 6.501, 14.682], ["Al", 0.375, 7.188, 14.799], ["Ru", 6.843, 7.865, 14.925], ["Al", 4.342, 8.611, 15.106], ["Ru", 1.853, 9.269, 15.137], ["Al", -0.623, 9.962, 15.251], ["Ru", 5.853, 10.664, 15.371], ["Al", 3.367, 11.353, 15.452], ["Ru", 0.876, 12.055, 15.503], ["Al", -1.6, 12.745, 15.619], ["Ru", 4.872, 13.457, 15.736], ["Al", 2.383, 14.151, 15.793]], "upper_crystal": {"fills_the_heights_above_A": 15.843, "vectors_A": [[-8.9491, 0.0, 0.0], [2.983, -14.9152, 0.0], [3.9774, 1.3921, 0.1989]], "atoms_A": [["Ru", 7.852, -1.461, 15.694], ["Al", 5.366, -0.765, 15.793]]}}, "run_times": ["relaxations of the guest in the boundary's holes, on the learned potential PET-MAD (312 atoms): 1,432 s on 32 vCPUs (AMD EPYC).", "r²SCAN relaxation of the boundary with its guest, in our DFT code (312 atoms): 20 s on one H100.", "r²SCAN single points of the grains' perfect crystals, in our DFT code, 2 runs (2 atoms): 7 to 11 s each on one H200.", "r²SCAN relaxation of the clean boundary, in our DFT code (310 atoms): 16 s on one H200.", "relaxations of the guest in the perfect crystal's holes, on the learned potential PET-MAD (145 atoms): 108 s on 32 vCPUs (AMD EPYC).", "r²SCAN relaxation of the guest in the perfect crystal, in our DFT code (145 atoms): 10 s on one H200.", "r²SCAN single point of the perfect supercell, in our DFT code, 2 runs (144 atoms): 10 to 57 s each on one H200.", "r²SCAN single point of the guest in the perfect crystal, in our DFT code (145 atoms): 59 s on one H200.", "PBEsol relaxation of the bulk, in our DFT code (2 atoms): 6 s on 16 vCPUs (AMD EPYC).", "PBEsol single point of the guest in the perfect crystal, in our DFT code (145 atoms): 39 s on one H200.", "PBEsol single point of the perfect supercell, in our DFT code (144 atoms): 30 s on one H200.", "RPBE relaxation of the bulk, in our DFT code (2 atoms): 6 s on 16 vCPUs (AMD EPYC).", "RPBE single point of the guest in the perfect crystal, in our DFT code (145 atoms): 38 s on one H200.", "RPBE single point of the perfect supercell, in our DFT code (144 atoms): 30 s on one H200.", "r²SCAN single point of the bicrystal with its guests, in our DFT code (312 atoms): 185 s on one H100.", "PBEsol single point of the bicrystal with its guests, in our DFT code (312 atoms): 76 s on one H100.", "PBEsol single points of the grains' perfect crystals, in our DFT code (2 atoms): 10 s on one H200.", "RPBE single point of the bicrystal with its guests, in our DFT code (312 atoms): 79 s on one H100.", "RPBE single points of the grains' perfect crystals, in our DFT code (2 atoms): 10 s on one H200.", "r²SCAN single point of the bicrystal, in our DFT code (310 atoms): 264 s on one H100.", "PBEsol single point of the bicrystal, in our DFT code (310 atoms): 63 s on one H200.", "RPBE single point of the bicrystal, in our DFT code (310 atoms): 69 s on one H200.", "r²SCAN transmission in our DFT code (459 atoms): 884 s on one H100.", "PBEsol transmission in our DFT code (459 atoms): 773 s on one H100.", "LAK transmission in our DFT code (459 atoms): 928 s on one H100.", "r²SCAN transmission in our DFT code (458 atoms): 410 s on one H200.", "PBEsol transmission in our DFT code (458 atoms): 364 s on one H200.", "LAK transmission in our DFT code (458 atoms): 441 s on one H200.", "r²SCAN relaxation of the boundary with its guests taken out again, in our DFT code (310 atoms): 29 s on one H100."]}